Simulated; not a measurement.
{"formula": "ZrMn6GaSn5", "space_group": "P-6m2", "property": "Bader charges", "method": {"name": "r²SCAN, with Bader's analysis of the density", "program": "our DFT code", "known_error": "In our tests on over 100 crystals, our DFT code's and VASP's mean charges of an element differed by 0.01 e in the median, and by about 0.3 e at most, in perchlorates, where our DFT code's match a calculation with all the electrons."}, "notes": ["Sites are numbered by element in the order of the structure's list, and are given only where an element's atoms differ by 0.05 e or more.", "A Bader charge is not an oxidation state: in a salt it's usually smaller, and in an alloy it also counts how the atoms share the space.", "Our own script averages the atoms' charges, and gives any maximum of the density on a bond between two like atoms of a non-metal or metalloid to those atoms.", "Electrons between the atoms, as in an electride, count as an atom's unless the density has a maximum there.", "The values leave out spin–orbit coupling.", "The remaining notes are on the crystal's structure and ground state.", "r²SCAN puts grey tin, the reference for Sn, about 0.1 eV per atom too far below white tin, the metal (against the real difference in Mehl et al., arXiv:2010.07168). So a metal's formation energy can be about 0.1 eV too high for each Sn atom, as our fit to measured intermetallics also finds, with a wide scatter. That changes its energy above the hull only where elemental Sn is a competing phase.", "r²SCAN can give a metal moments that are too large, or that the real one lacks, and can choose the wrong order.", "r²SCAN's large moments on Mn made several metals' volumes over 5% too large in our tests."], "caution": "The crystal's structure or ground state is in some doubt; see the notes after the results.", "values": {"mean_charges_e": {"Zr": 1.39, "Mn": 0.25, "Ga": -0.6, "Sn": -0.45}, "charges_of_unlike_sites_e": {"Sn1": -0.15, "Sn2": -0.86, "Sn3": -0.28, "Sn4": -0.49}, "mean_basin_volumes_Å3": {"Zr": 16.9, "Mn": 13.8, "Ga": 18.7, "Sn": 23.6}}, "structure": {"cell": {"a": 5.506, "c": 8.987}, "sites": [["Zr", "1a", 0, 0, 0], ["Mn", "6n", 0.4966, 0.5034, 0.2395], ["Ga", "1c", "1/3", "2/3", 0], ["Sn", "1d", "1/3", "2/3", 0.5], ["Sn", "1e", "2/3", "1/3", 0], ["Sn", "1f", "2/3", "1/3", 0.5], ["Sn", "2g", 0, 0, 0.3302]], "relaxed_in": "r²SCAN", "starting_structure": "a calculated one from the Materials Project"}, "ground_state": {"method": "r²SCAN", "program": "our DFT code", "energy_above_hull_meV_per_atom": 18, "magnetic_order": "antiferromagnetic"}, "notes_on_the_results": {"notes": ["The remaining notes are on the crystal's structure and ground state.", "In its magnetic order, a distortion strains the crystal by up to 0.4% and shifts atoms by up to 0.08 Å, which is averaged out in the structure that is given."]}, "run_times": {"this_property": ["Our DFT code, r²SCAN single point with Bader charges (26 atoms, 300 k-points, spin-polarised): 4.4 min on 16 vCPUs (AMD EPYC)."]}}